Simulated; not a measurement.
{"formula": "ZrS2", "space_group": "P-3m1", "property": "relaxed structure and ground state", "method": {"name": "r²SCAN", "program": "VASP 6.6.1", "in_general": "The crystal is relaxed with density functional theory in VASP, a plane-wave PAW code, using r²SCAN, a meta-GGA functional, with spin. DFT starts from a learned potential's guess (PET-MAD or PET-OMat) where that lies near the starting structure, and from the starting structure too where the guess goes far. A few collinear magnetic orders are tried wherever a moment survives, and the relaxation keeps the starting symmetry unless such an order lowers it. All this is at 0 K, for perfectly ordered crystals, without zero-point energy, spin–orbit coupling, a Hubbard U or long-range dispersion forces. VASP gives the energies, forces and stresses, and our own optimiser moves the atoms and the cell, with the stress corrected for the finite cutoff."}, "structure": {"cell": {"a": 3.691, "c": 6.1}, "sites": [["Zr", "1a", 0, 0, 0], ["S", "2d", "1/3", "2/3", 0.2354]], "relaxed_in": "r²SCAN", "starting_structure": "a calculated one from the Materials Project", "before_relaxation": {"space_group": "P-3m1", "cell": {"a": 3.691, "c": 6.041}, "sites": [["Zr", "1a", 0, 0, 0], ["S", "2d", "1/3", "2/3", 0.2379]]}}, "values": {"volume_Å3_per_atom": 23.99, "density_g_per_cm3": 3.58, "formation_energy_eV_per_atom": -1.797, "cohesive_energy_eV_per_atom": 5.64, "band_gap_eV": 1.37, "least_direct_gap_eV": 2.0, "magnetic_order": "none"}, "notes_on_the_results": {"notes": ["Relaxed ZrS₂: space group P-3m1, 3 atoms in the primitive cell, 23.99 Å³ per atom, 3.58 g/cm³", "Neighbours: Zr has 6 S at 2.57 Å [ZrS₆ octahedron]. S has 3 Zr at 2.57 Å. The shortest Zr–Zr distance is 3.69 Å.", "The strongest bonds, judged by their lengths, form layers, and the shortest contact between those is S–S at 3.87 Å.", "Formation energy: −1.797 eV per atom, from ω-Zr (space group P6/mmm, lower in r²SCAN than its usual form) and orthorhombic S₈ (space group Fddd).", "Cohesive energy: 5.64 eV per atom, from free atoms. The elements' own are Zr 5.68, S 2.93. These all leave out spin–orbit coupling, which usually lowers a free atom's energy more than a bound one's, and so would probably lower the crystal's cohesive energy by up to about 0.05 eV per atom.", "Magnetism: no moments survive from a start with parallel spins.", "Band gap (r²SCAN): 1.37 eV, indirect, from a point near k = (0.09, 0.06, 0) to L. The least direct gap is 2.00 eV, at Γ. Here k is in the reciprocal axes of the conventional cell."]}, "run_times": {"this_calculation": ["VASP, r²SCAN single point (3 atoms, 75 k-points, spin-polarised, light settings): 26 s on 4 vCPUs (AMD EPYC).", "The learned potential PET-OMat, finite-difference Hessian to precondition DFT's relaxation, 2 runs (3 atoms): 9 to 10 s each on 4 vCPUs (AMD EPYC).", "VASP, r²SCAN relaxation, 2 runs (3 atoms): 80 s (75 k-points, 4 steps) and 1.8 min (320 k-points, 3 steps) on 4 vCPUs (AMD EPYC).", "VASP, r²SCAN single point with band energies (3 atoms, 144 k-points, bands at 214 k-points): 1.8 min on 4 vCPUs (AMD EPYC).", "Together these used 22 vCPU-minutes."]}}